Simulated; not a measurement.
{"formula": "Sc4Ir3Ag", "space_group": "P4/mmm", "property": "relaxed structure and formation energy", "method": {"name": "r²SCAN", "program": "our DFT code", "known_error": "On alloys and other crystals with few anions or none in our tests, it missed measured formation enthalpies by 0.05 eV per atom and volumes by 1.5% on average. Its competing phases and elements may have used any of our builds. Put on one zero, their energies agreed within 0.13 meV per atom in nine of ten, but about one magnetic run in fifty ended in another state."}, "notes": ["A learned potential took the relaxation's first steps, and DFT finished it. No distortion of lower symmetry was looked for, except any that an order of spins or orbitals brings, so the crystal may be unstable against one.", "The values with spin–orbit coupling rest on a further run, with no atom moved. All the others leave it out. In our tests on six compounds, our DFT code and VASP differed by 0.01 eV per atom on average in the coupling's effect on the formation energy.", "The hull is built from a list of measured and predicted phases of these elements, in the same method. Most of those were relaxed by a learned potential and then loosely by DFT, which in a few left the potential's cell as it was.", "In our tests the cohesive energies of 22 transition metals missed by 0.4 eV per atom on average, and a compound carries its elements' errors in proportion.", "The states at the Fermi level are averaged over about 0.1 eV.", "A label such as Sc1 counts that element's sites, in the structure's order.", "The formation energy is relative to hcp Sc (ferromagnetic in r²SCAN, unlike the real metal; the moments lower that metal by about 40 meV per Sc atom), fcc Ir and fcc Ag.", "Our list of phases has no other structure of this formula, so none was compared."], "values": {"formation_energy_eV_per_atom": -0.931, "energy_above_hull_meV_per_atom": 0, "cohesive_energy_eV_per_atom": 5.97, "band_gap_eV": 0.0, "states_at_fermi_level_per_eV_per_atom": 0.34, "unenhanced_sommerfeld_coefficient_mJ_per_K2_per_mol_of_atoms": 0.81, "density_g_per_cm3": 10.29, "volume_Å3_per_atom": 17.43, "magnetic_order": "none", "formation_energy_with_spin_orbit_eV_per_atom": -0.918, "band_gap_with_spin_orbit_eV": 0.0, "states_at_fermi_level_with_spin_orbit_per_eV_per_atom": 0.29, "dimensions_of_bonding": 3, "is_polar": false, "nearest_neighbours_Å": {"Sc–Ir": 2.76, "Sc–Ag": 3.0}, "neighbours": {"Sc1": "8 Ir (4 at 2.78 and 4 at 2.81 Å) and 6 Sc (4 at 3.18, 1 at 3.28 and 1 at 3.29 Å)", "Sc2": "4 Ir at 2.76 Å, 4 Ag at 3.00 Å and 5 Sc (4 at 3.18 and 1 at 3.29 Å)", "Ir1": "8 Sc at 2.78 Å and 4 Ir at 3.18 Å", "Ir2": "8 Sc (4 at 2.76 and 4 at 2.81 Å) and 4 Ir at 3.18 Å", "Ag": "8 Sc at 3.00 Å and 4 Ag at 3.18 Å"}, "shortest_distances_of_other_pairs_Å": {"Ir–Ag": 3.58}, "lowest_mixture_of_other_formulas": [{"formula": "Sc5Ir4Ag", "space_group": "P4/mmm", "share_of_atoms": 0.625, "formation_energy_eV_per_atom": -0.972, "structure_is_from": "OQMD"}, {"formula": "Sc3Ir2Ag", "space_group": "P4/mmm", "share_of_atoms": 0.375, "formation_energy_eV_per_atom": -0.861, "structure_is_by_analogy": true}], "energy_above_that_mixture_meV_per_atom": -1}, "structure": {"cell": {"a": 3.176, "c": 13.823}, "sites": [["Sc", "2g", 0, 0, 0.1185], ["Sc", "2g", 0, 0, 0.3565], ["Ir", "1c", 0.5, 0.5, 0], ["Ir", "2h", 0.5, 0.5, 0.241], ["Ag", "1d", 0.5, 0.5, 0.5]], "relaxed_in": "r²SCAN", "before_relaxation": {"source": "a guess, made by putting other elements into another crystal's structure, and relaxing or resizing it with learned potentials", "space_group": "P4/mmm", "cell": {"a": 3.19, "c": 13.748}, "sites": [["Sc", "2g", 0, 0, 0.1187], ["Sc", "2g", 0, 0, 0.3573], ["Ir", "1c", 0.5, 0.5, 0], ["Ir", "2h", 0.5, 0.5, 0.2423], ["Ag", "1d", 0.5, 0.5, 0.5]]}}, "notes_on_the_results": {"notes": ["The relaxed crystal is itself among the listed phases, one built by analogy with a form of Sc₄OsIr₃.", "No lower state came from starting with parallel or opposed spins."]}, "run_times": {"relaxation_and_ground_state": ["The learned potential PET-MAD, first guess at the structure, which DFT may not use (8 atoms): 11 s on 4 vCPUs (AMD EPYC).", "Our DFT code, r²SCAN single point, 10 runs: from 10 s (8 atoms, 64 k-points, spin-polarised) to 39 s (16 atoms, 128 k-points, spin-polarised, light settings) on 4 vCPUs, summing to 3.4 min.", "Our DFT code, r²SCAN single point (16 atoms, 128 k-points, spin-polarised, light settings): 15 s on 16 vCPUs (AMD EPYC).", "Our DFT code, r²SCAN relaxation (8 atoms, 256 k-points, 5 steps): 20 s on 4 vCPUs (AMD EPYC).", "Our DFT code, r²SCAN relaxation (8 atoms, 676 k-points, 4 steps): 10 s on 16 vCPUs (AMD EPYC).", "Our DFT code, r²SCAN single point with band energies (8 atoms, 288 k-points, bands at 169 k-points): 19 s on 4 vCPUs (AMD EPYC).", "Our DFT code, r²SCAN single point with density of states (8 atoms, 243 k-points, 1,944-point k-mesh for the density of states): 17 s on 4 vCPUs (Intel Xeon).", "Our DFT code, r²SCAN+SOC single point with density of states (8 atoms, 243 k-points, 1,944-point k-mesh for the density of states): 25 s on 16 vCPUs (AMD EPYC).", "Together these used 31 vCPU-minutes."]}}